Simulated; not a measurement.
{"formula": "Sr3Se2S", "space_group": "P-3m1", "property": "refractive index and optical absorption", "method": {"name": "r²SCAN+rVV10 by independent particles, moved to HSE06's gap, without excitons, local fields, phonons or spin–orbit coupling", "program": "dft", "known_error": "In our tests on 54 crystals with direct gaps over 1.2 eV, it missed the refractive index measured below the gap by 3% on average, while Abbe numbers were about a quarter too high, and absorption near the edge was often only half the measured."}, "notes": ["The onsets share the error of HSE06's gap. In our tests on 150 semiconductors to which it gave 1 to 4 eV, HSE06 missed the measured gap by 0.3 eV on average, and was up to about 1 eV too narrow in ionic ones.", "The remaining notes are on the crystal's structure and ground state.", "The gap in r²SCAN+rVV10 is typically 20 to 30% too narrow, by our tests."], "caution": "Some of these results are doubtful; see the notes after them.", "structure": {"cell": {"a": 4.359, "c": 10.686}, "sites": [["Sr", "1a", 0, 0, 0], ["Sr", "2d", "1/3", "2/3", 0.3406], ["Se", "2d", "1/3", "2/3", 0.8297], ["S", "1b", 0, 0, 0.5]], "relaxed_in": "r²SCAN+rVV10", "starting_structure": "a calculated one from the Open Quantum Materials Database"}, "values": {"refractive_index_at_long_wavelengths": 2.14, "electronic_permittivity": 4.58, "refractive_index_at_589_nm": 2.23, "refractive_index_at_589_nm_by_polarisation": {"across c": 2.23, "along c": 2.24}, "birefringence_at_long_wavelengths": 0.002, "birefringence_at_589_nm": 0.001, "abbe_number": 16, "onset_of_direct_absorption_at_1_per_μm_eV": 3.71, "onset_above_band_gap_eV": 0.6, "onset_of_direct_absorption_at_10_per_μm_eV": 3.88, "direct_absorption_at_589_nm_per_μm": 0, "efficiency_of_an_ideal_solar_cell_0.5_μm_thick_by_direct_absorption_percent": 0.4}, "ground_state": {"method": "r²SCAN+rVV10", "program": "dft", "energy_above_hull_meV_per_atom": 5, "magnetic_order": "none"}, "notes_on_the_results": {"notes": ["Every transition is moved up by 0.55 eV, which makes the least direct gap 3.71 eV, as in HSE06. The band gap in HSE06 is 3.11 eV, and without phonons nothing is absorbed between the two.", "The transition across r²SCAN+rVV10's least direct gap, at M, is allowed: its Kane energy 2|p|²/m is 1.93 eV, as a mean over polarisations (2.9 across c and 0.00 along c). Another strong transition lies only 0.06 eV higher, and isn't counted.", "The polarisations' onsets lie close together: their spread, from where one reaches 1 per μm to where all do, is 0.05 eV.", "Up to 11 eV, the mean ε₂, smoothed, has peaks of 6.7 at 6.9 eV and 6.8 at 7.7 eV.", "Sunlight (AM1.5G) offers 1.3 mA/cm² above the band gap of 3.11 eV, of which a film 500 nm thick on a mirror, with no reflection at its front, absorbs 0.2 by direct transitions. With only the radiative loss of a perfect absorber with that gap, a film's efficiency would be 0.4%. With so indirect a gap a real film also absorbs with a phonon's help, as silicon does, and could be far more efficient.", "Spin–orbit coupling, which is left out, narrows the least direct gap by 0.10 eV, and may move the onsets by as much."]}, "run_times": {"this_property": ["HSE06 single point with band energies (6 atoms, 81 k-points, bands at 2 k-points): 16 s on 16 vCPUs (AMD EPYC).", "r²SCAN+rVV10 single point with independent-particle optics, 2 runs (6 atoms, 144 k-points): 15 s (1 k-point for the optics, 29 empty bands) and 1.8 min (47 empty bands) on 4 vCPUs (AMD EPYC).", "Together these used 13 vCPU-minutes."]}}